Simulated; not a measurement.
{"formula": "Ba2SiSe4", "space_group": "P2_1/m", "property": "point defect", "of": {"defect": "interstitial Se"}, "method": {"name": "HSE06 supercell at one k-point, with the atoms held where r²SCAN+rVV10 left them after a search in PBEsol, and corrected for its size", "program": "VASP 6.6.1, with our DFT code for the band gap and the permittivities, and pydefect 0.10.1 for the correction", "known_error": "This sort of defect wasn't checked systematically, but donors' levels deeper than 0.1 eV were 0.3 eV from measured ones on average, and anion vacancies' 0.5 eV."}, "notes": ["Charges from +2 to −2 were calculated, in a supercell of 56 atoms whose images lie 11.8 Å apart. There, at one mean-value k-point, away from Γ, VASP relaxed 16 defect structures with PBEsol, and then, with r²SCAN+rVV10, the best at each charge that the defect held. A relaxation stops, often at its first step in the second functional, once it is predicted to gain under 4 meV more in the first or 8 meV in the second, and that gain is counted. One that runs out of steps may have up to 50 meV left. The size correction (after Kumagai and Oba) uses a static permittivity of 10.3 to 18.2 by axis.", "Each charge's spin was chosen at a k-point that splits degenerate levels, and in PBEsol unless another came close there, so a higher one may be the true one. Only its likeliest places were calculated, so a lower one may have been missed. Only the nearest neighbours are listed, so longer bonds may be left out.", "The remaining notes are on the crystal's structure and ground state.", "The gap in r²SCAN+rVV10 is typically 20 to 30% too narrow, by our tests."], "caution": "Some of these results are doubtful; see the notes after them.", "values": {"host_band_gap_eV": 3.25, "stable_charges": [2, 1, 0, -2], "transition_levels": [{"charges": "+2/+1", "above_valence_band_eV": 0.26, "below_conduction_band_eV": 2.99}, {"charges": "+1/0", "above_valence_band_eV": 0.41, "below_conduction_band_eV": 2.84}, {"charges": "0/-2", "above_valence_band_eV": 2.4, "below_conduction_band_eV": 0.85}]}, "structure": {"cell": {"a": 6.878, "b": 7.03, "c": 9.194, "beta": 109.24}, "sites": [["Ba", "2e", 0.2088, 0.25, 0.0415], ["Ba", "2e", 0.2956, 0.25, 0.5813], ["Si", "2e", 0.8007, 0.25, 0.2148], ["Se", "2e", 0.589, 0.25, 0.3595], ["Se", "2e", 0.6444, 0.25, 0.9534], ["Se", "4f", 0.0112, 0.5052, 0.277]], "relaxed_in": "r²SCAN+rVV10", "starting_structure": "a calculated one from the Materials Project"}, "ground_state": {"method": "r²SCAN+rVV10", "program": "our DFT code", "energy_above_hull_meV_per_atom": 0, "magnetic_order": "none"}, "notes_on_the_results": {"notes": ["VASP then ran HSE06 on five of the defect's structures and on the perfect cell, with the atoms held. Those are the states that were stable in r²SCAN or might become so, and the hybrid hasn't tested any other charge. The valence-band top is the perfect cell's highest level, moved by r²SCAN's step from its k-point to the true top, and the gap of 3.2 eV is HSE06's by our DFT code.", "As the Fermi level rises through the gap, the defect's charge goes from +2 to +1, then 0, then −2. (+2/+1) lies 0.26 eV above the valence-band top and 2.99 eV below the conduction-band bottom. (+1/0) lies 0.41 eV above the valence-band top and 2.84 eV below the conduction-band bottom. (0/−2) lies 2.40 eV above the valence-band top and 0.85 eV below the conduction-band bottom. It takes more than one electron at once (negative U), and there the charge −1 lies 0.18 eV higher.", "Counting from the valence-band top, the study from r²SCAN+rVV10's energies, in the same gap, has (+2/+1) at 0.26 eV; (+1/0) at 0.50 eV; (0/−2) at 2.36 eV.", "At a charge of −2, it has 3 Ba at 2.88 to 3.09 Å and 4 Se at 3.13 to 3.39 Å, and one Se atom has moved 0.9 Å away from it. At a charge of 0, it has 2 Se at 2.49 to 2.64 Å, and one Se atom has moved 0.8 Å away from it. At a charge of +1, with one unpaired electron and 63% of the atoms' spin on two Se, it has 2 Se at 2.47 to 2.57 Å. At a charge of +2, it has 3 Se at 2.43 to 2.93 Å.", "That near the valence-band top, and at so high a charge, (+2/+1) may not lie in the gap at all, given the error of the correction for the cell's size.", "The charge +1 is stable by only 0.07 eV, which is within this method's error, so it may not be stable at all. In the study in r²SCAN, the last hole at a charge of +2 is bound hardly more deeply, if at all, than one that traps itself in the perfect crystal, which gains 0.23 eV with its self-interaction avoided. So it may belong or pass to the host, and that charge may not be stable. HSE06 often makes so wide a gap too narrow, by a few tenths of an eV or, in the widest, by over 2 eV, so levels may lie further from one edge or both than is given, and one just inside the true gap may be missed.", "The remaining notes are on the crystal's structure and ground state.", "Learned potentials relaxed some other structures of this formula and put them higher, and DFT didn't calculate them, so one may still be lower."]}, "run_times": {"this_property": ["Our DFT code, r²SCAN single point, 2 runs (14 atoms): 5 s (24 k-points) and 21 s (96 k-points) on 4 vCPUs.", "Our DFT code, r²SCAN single point with band energies, 4 runs (14 atoms): from 14 s (24 k-points, bands at 11 k-points) to 31 s (24 k-points, bands at 75 k-points) on 4 vCPUs, summing to 90 s.", "Our DFT code, HSE06 single point with band energies (14 atoms, 24 k-points, bands at 1 k-point): 2.8 min on 16 vCPUs (AMD EPYC).", "Our DFT code, r²SCAN DFPT Γ-point phonons, permittivity and Born charges with their ground state (14 atoms, 36 k-points, 96-point k-mesh for the density and further k-points of its own for the field's response): 2.9 min on 16 vCPUs (AMD EPYC).", "pydefect, finite-size charge corrections, 19 runs: 2 to 3 s each on 4 vCPUs (AMD EPYC), summing to 47 s.", "Its runs, timed or not, include those on the perfect crystal, and the semilocal search for the defect's structures."]}}